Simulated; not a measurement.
{"formula": "SrBi2Nb2O9", "space_group": "Cmc2_1", "property": "the optical frequencies, with the atoms that move in each", "method": {"name": "lattice dynamics at Γ, starting from the crystal as relaxed in BLYP", "program": "our DFT code", "run_in": "BLYP", "as_run": ["Our DFT code calculated the vibrations at Γ by perturbation theory in BLYP, for the relaxed crystal."], "in_general": "The harmonic frequencies at the zone centre of the primitive cell are calculated in the ground state's own method and magnetic order, for a metal or an insulator. They leave out the longitudinal shift, anharmonicity and the rest of the zone, so they can't show that a crystal is stable. Against 15 or more crystals' measurements, r²SCAN's and HSE06's highest frequency was typically 2 or 3% off, more if soft. Our DFT code gives the force constants, or VASP the forces on displaced atoms, from which our own scripts take them. The scripts impose the crystal's symmetry and the acoustic sum rule, and find the modes."}, "notes": ["Our DFT code calculated the vibrations at Γ by perturbation theory in BLYP, for the relaxed crystal."], "structure": {"cell": {"a": 25.784, "b": 5.703, "c": 5.783}, "sites": [["Sr", "4a", 0, 0.2496, 0], ["Bi", "8b", 0.2003, 0.2152, 0.1062], ["Nb", "8b", 0.0809, 0.2516, 0.496], ["O", "4a", 0, 0.3032, 0.4474], ["O", "8b", 0.0648, 0.0229, 0.7264], ["O", "8b", 0.0836, 0.4801, 0.1904], ["O", "8b", 0.1523, 0.1775, 0.453], ["O", "8b", 0.2505, 0.4734, 0.2992]], "relaxed_in": "BLYP", "starting_structure": "a calculated one from the Materials Project"}, "values": {"lowest_optical_vibration_at_Γ_in_cm⁻¹": 36, "highest_vibration_at_Γ_without_the_longitudinal_shift_in_cm⁻¹": 819}, "notes_on_the_results": {"notes": ["Optical vibrations at Γ in cm⁻¹, each with the element that has the largest share of its kinetic energy: 36 (45% Bi), 45 (66% Bi), 49 (44% Bi), 52 (89% Bi), 70 (90% Bi), 71 (62% Bi), 80 (97% Bi), 82 (95% Bi), 94 (67% Bi), 96 (58% O), 102 (37% Nb), 105 (58% O), 106 (58% Bi), 124 (70% Bi), 127 (78% Sr), 127 (85% Sr), 130 (51% O), 132 (68% Sr), 136 (85% Bi), 144 (88% O), 144 (92% O), 147 (55% O), 148 (72% Sr), 149 (64% Nb), 161 (40% Sr), 165 (44% O), 165 (46% O), 188 (49% O), 195 (85% O), 206 (72% O), 214 (79% O), 217 (52% O), 223 (68% O), 224 (66% O), 227 (98% O), 240 (58% Nb), 243 (54% O), 250 (83% O), 251 (86% O), 260 (76% O), 264 (88% O), 272 (58% O), 275 (61% O), 278 (84% O), 279 (78% O), 284 (83% O), 293 (82% O), 294 (94% O), 306 (89% O), 307 (96% O), 319 (78% O), 327 (97% O), 339 (98% O), 345 (58% O), 354 (97% O), 386 (87% O), 387 (98% O), 393 (100% O), 395 (99% O), 405 (95% O), 410 (96% O), 416 (86% O), 417 (85% O), 419 (99% O), 425 (97% O), 459 (99% O), 478 (97% O), 509 (97% O), 523 (94% O), 530 (98% O), 557 (96% O), 581 (83% O), 581 (95% O), 585 (92% O), 591 (88% O), 618 (81% O), 628 (80% O), 694 (97% O), 740 (87% O), 818 (97% O), 819 (98% O). In a polar crystal these are the transverse frequencies.", "Each element's frequency in cm⁻¹, if one of its atoms moved in every primitive cell, all in step, with the other atoms held, as a root mean square over sites and directions: Sr 141, Bi 115, Nb 281 and O 406. The root mean square of all the frequencies at Γ, with the three acoustic ones as zero, is 348 cm⁻¹."]}, "run_times": {"this_calculation": ["Our DFT code, BLYP DFPT Γ-point phonons with their ground state (28 atoms, 48 k-points): 93 s on 16 vCPUs (AMD EPYC)."]}}